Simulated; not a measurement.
{"formula": "BaAu9Sb2", "space_group": "R-3m", "property": "optical response and colour of a metal", "method": {"name": "r²SCAN", "program": "dft", "known_error": "In our tests on 21 metals, its reflectance near 633 nm missed the measured one by 4 percentage points in the median, but by 19 to 28 in copper, TiN and AuAl₂, and in an earlier test by 38 in VN."}, "notes": ["The spectrum is that of independent particles, without local fields or spin–orbit coupling. The free electrons' damping isn't calculated, but taken as 0.1 eV. The transitions between bands are smeared by 0.1 eV, and their lifetimes, which would smooth peaks and dips, are left out.", "A reflectance is a flat surface's at normal incidence, and the colour is that of its mirror reflection in daylight. They and ε are means over polarisations. The film is free-standing and has that mean ε, and the sunlight is AM1.5G. The sphere is far smaller than the wavelength, and a value for a range is a mean over photon energy.", "r²SCAN puts the filled d bands of Au too high, so any transitions from them begin too low, in a true metal by some tenths of an eV.", "The lowest plasmon is taken as the first energy at which ε₁ rises through zero with an ε₂ under 2, or under 5 if that zero is sharp."], "caution": "The crystal's structure or ground state is in some doubt; see the notes after the results.", "structure": {"cell": {"a": 6.046, "c": 26.605}, "sites": [["Ba", "3a", 0, 0, 0], ["Au", "3b", 0, 0, 0.5], ["Au", "6c", 0, 0, 0.3306], ["Au", "18h", 0.1752, 0.8248, 0.2523], ["Sb", "6c", 0, 0, 0.1784]], "relaxed_in": "r²SCAN", "starting_structure": "a calculated one from the Alexandria database"}, "values": {"unscreened_plasma_energy_of_free_electrons_eV": 3.58, "least_unscreened_plasma_energy_over_polarisations_eV": 3.01, "polarisation_of_plasmon_and_onset": "across c", "lowest_plasmon_eV": null, "interband_onset_eV": null, "reflectance_percent": {"450 nm": 55, "550 nm": 56, "633 nm": 62, "650 nm": 63}, "permittivity_at_633_nm": {"ε1": -6.8, "ε2": 18}, "interband_ε2": {"0.5 eV": 77, "0.75 eV": 53, "1 eV": 36, "1.25 eV": 29, "1.5 eV": 25, "2 eV": 17, "3 eV": 9.8, "5 eV": 5.1}, "plasmonic_quality_−ε1/ε2_at_633_nm": 0.39, "colour_CIELAB": {"L*": 80, "a*": 2, "b*": 2, "C*": 3}, "sunlight_absorbed_by_an_opaque_piece_percent": 38, "daylight_through_a_10_nm_film_percent": 25, "width_of_hyperbolic_range_eV": 0.0, "absorption_of_a_small_sphere_in_water_um2_per_um3": {"400 to 700 nm": 20, "700 to 1350 nm": 4.6}, "mean_interband_ε2_from_800_to_2500_nm": 42}, "ground_state": {"method": "r²SCAN", "program": "dft", "energy_above_hull_meV_per_atom": 91, "magnetic_order": "none"}, "notes_on_the_results": {"notes": ["The free electrons' plasma energy is 3.58 eV (3.8 across c and 3.0 along c). The plasmon is given for light polarised across c, where the crystal conducts best. That polarisation's ε₁ first rises through zero at 8.26 eV, but with an ε₂ of 2.5 that is too damped to count as a plasmon. With such a loss a zero counts only if its width is under a fifth of its energy, and this one's width is more than that energy. That polarisation has no plasmon up to 21 eV.", "For light polarised across c, the ε₂ of the transitions between bands is already over 1 at 0.3 eV, the lowest energy that is looked at, so no onset is given.", "The absorption of a small sphere of it in water has no strong, clear peak between 0.5 and 5 eV, but rises to 88 μm² per μm³ by 5 eV. The sphere's plasmon needs ε₁ near −3.5 and a small ε₂.", "From 0.51 eV to 1.73 eV, ε₁ is negative for one polarisation and positive for another, and that is the widest of several such stretches. But to count as hyperbolic it has to be larger in size than ε₂ in both, and no such range is 0.05 eV wide. Within that stretch it comes nearest at 1.20 eV, where ε is −18 + 30i across c and 14 + 31i along c.", "The remaining notes are on the crystal's structure and ground state.", "The crystal's relaxation moved far from the starting structure."]}, "run_times": {"this_property": ["r²SCAN single point with independent-particle optics (12 atoms, 196 k-points, 193 bands, k·p interpolation between the k-points): 3.7 min on 4 vCPUs (Intel Xeon)."]}}